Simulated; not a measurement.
{"formula": "Ti4Pd3Cu2", "space_group": "C2/m", "property": "relaxed structure and formation energy", "method": {"name": "r²SCAN", "program": "dft", "known_error": "On alloys and other crystals with few anions or none in our tests, it missed measured formation enthalpies by 0.05 eV per atom and volumes by 1.5% on average. Its competing phases and elements may have used any of our builds. Put on one zero, their energies agreed within 0.13 meV per atom in nine of ten, but about one magnetic run in fifty ended in another state."}, "notes": ["A learned potential took the relaxation's first steps, and DFT finished it. No distortion of lower symmetry was looked for, except any that an order of spins or orbitals brings, so the crystal may be unstable against one.", "The hull is built from a list of measured and predicted phases of these elements, in the same method. Most of those were relaxed by a learned potential and then loosely by DFT, which in a few left the potential's cell as it was.", "In our tests the cohesive energies of 22 transition metals missed by 0.4 eV per atom on average, and a compound carries its elements' errors in proportion.", "The states at the Fermi level are averaged over about 0.1 eV.", "A label such as Ti1 counts that element's sites, in the structure's order.", "The formation energy is relative to ω-Ti (lower in r²SCAN than its usual form), fcc Pd (ferromagnetic in r²SCAN, unlike the real metal; the moments lower that metal by about 10 meV per Pd atom) and fcc Cu.", "Our list of phases has no other structure of this formula, so none was compared.", "r²SCAN can give a metal moments that are too large, or that the real one lacks, and can choose the wrong order."], "structure": {"cell": {"a": 8.731, "b": 3.939, "c": 8.149, "beta": 108.07}, "sites": [["Ti", "4i", 0.0178, 0, 0.3369], ["Ti", "4i", 0.3329, 0, 0.1152], ["Pd", "2a", 0, 0, 0], ["Pd", "4i", 0.3339, 0, 0.4417], ["Cu", "4i", 0.3289, 0, 0.7817]], "relaxed_in": "r²SCAN", "before_relaxation": {"source": "a calculated one from the Alexandria database", "space_group": "C2/m", "cell": {"a": 8.808, "b": 3.863, "c": 8.374, "beta": 108.2}, "sites": [["Ti", "4i", 0.013, 0, 0.3334], ["Ti", "4i", 0.3313, 0, 0.1084], ["Pd", "2a", 0, 0, 0], ["Pd", "4i", 0.3356, 0, 0.4406], ["Cu", "4i", 0.3292, 0, 0.7802]]}}, "values": {"formation_energy_eV_per_atom": -0.367, "energy_above_hull_meV_per_atom": 88, "cohesive_energy_eV_per_atom": 4.68, "band_gap_eV": 0.0, "states_at_fermi_level_per_eV_per_atom": 0.65, "unenhanced_sommerfeld_coefficient_mJ_per_K2_per_mol_of_atoms": 1.53, "density_g_per_cm3": 7.95, "volume_Å3_per_atom": 14.8, "magnetic_order": "antiferromagnetic", "kind_of_order_is_decided_in_this_method": true, "net_moment_μB_per_formula_unit": 0.0, "dimensions_of_bonding": 3, "is_polar": false, "nearest_neighbours_Å": {"Ti–Pd": 2.62, "Ti–Cu": 2.71}, "neighbours": {"Ti1": "6 Pd at 2.62 to 2.84 Å, 3 Cu (2 at 2.72 and 1 at 2.88 Å) and 3 Ti (1 at 2.77 and 2 at 2.82 Å) [cuboctahedron]", "Ti2": "4 Pd (1 at 2.66, 1 at 2.76 and 2 at 2.78 Å), 4 Cu (3 at 2.71 and 1 at 2.81 Å) and 4 Ti (2 at 2.80 and 2 at 2.82 Å) [cuboctahedron]", "Pd1": "8 Ti (2 at 2.70, 2 at 2.76 and 4 at 2.78 Å) and 4 Cu at 2.76 Å [cuboctahedron]", "Pd2": "6 Ti at 2.62 to 2.84 Å, 3 Pd (1 at 2.76 and 2 at 2.79 Å) and 3 Cu (2 at 2.76 and 1 at 2.78 Å) [cuboctahedron]", "Cu": "7 Ti at 2.71 to 2.88 Å and 5 Pd (4 at 2.76 and 1 at 2.78 Å) [cuboctahedron]"}, "shortest_distances_of_other_pairs_Å": {"Cu–Cu": 3.87}, "lowest_mixture_of_other_formulas": [{"formula": "TiPdCu", "space_group": "Pnma", "share_of_atoms": 0.667, "formation_energy_eV_per_atom": -0.456, "structure_is_by_analogy": true}, {"formula": "Ti2Pd", "space_group": "I4/mmm", "share_of_atoms": 0.333, "formation_energy_eV_per_atom": -0.453, "structure_is_from": "the Materials Project"}], "energy_above_that_mixture_meV_per_atom": 88}, "run_times": {"relaxation_and_ground_state": ["The learned potential PET-MAD, first guess at the structure, which DFT may not use (9 atoms): 16 s on 4 vCPUs (AMD EPYC).", "r²SCAN single point, 6 runs (9 atoms): from 16 s (72 k-points, spin-polarised) to 73 s (240 k-points, spin-polarised, light settings) on 4 vCPUs (Intel Xeon), summing to 4.1 min.", "r²SCAN single point, 27 runs (spin-polarised): from 14 s (9 atoms, 288 k-points, light settings) to 82 s (18 atoms, 392 k-points) on 16 vCPUs, summing to 20 min.", "r²SCAN relaxation, 4 runs (spin-polarised): from 32 s (9 atoms, 300 k-points, 6 steps) to 3.1 min (18 atoms, 144 k-points, 7 steps) on 16 vCPUs (Intel Xeon), summing to 7.2 min.", "r²SCAN single point (18 atoms, 144 k-points, spin-polarised, light settings): 49 s on 16 vCPUs (Intel Xeon).", "r²SCAN single point with band energies (18 atoms, 392 k-points, bands at 277 k-points, spin-polarised): 2.9 min on 16 vCPUs (Intel Xeon).", "Together these used 8.4 vCPU-hours."]}}